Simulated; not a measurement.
{"formula": "Ag3AsO4", "space_group": "P-43n", "property": "point defect", "of": {"defect": "Ag vacancy"}, "method": {"name": "r²SCAN supercell at one k-point, searched from several starting structures in PBEsol, corrected for its size, and set against HSE06's band edges", "program": "VASP 6.6.1, with our DFT code for the band edges and the permittivity, and pydefect 0.10.1 for the correction", "known_error": "This sort of defect wasn't checked systematically, but donors' levels deeper than 0.1 eV were 0.4 eV from measured ones on average, and anion vacancies' 0.6 eV; formation energies were 0.5 eV off for Schottky and Frenkel pairs, nearly all in halides, and a like calculation of neutral oxygen vacancies was 0.8 eV off; those tests had no host whose gap r²SCAN closes."}, "notes": ["The remaining notes are on the crystal's structure and ground state.", "A real form can lie above another if it is made at high pressure or temperature. DFT can also misrank two forms, as r²SCAN puts rutile above anatase, and hcp Co above bcc.", "r²SCAN puts Cu's and Ag's filled d levels too high, so such a compound's gap is typically 0.8 to 1.5 eV too narrow, and can close."], "caution": "Some of these results are doubtful; see the notes after them.", "structure": {"cell": {"a": 6.139}, "sites": [["Ag", "6c", 0.25, 0.5, 0], ["As", "2a", 0, 0, 0], ["O", "8e", 0.1601, 0.1601, 0.1601]], "relaxed_in": "r²SCAN", "starting_structure": "a calculated one from the Materials Project"}, "values": {"stable_charges": null, "transition_levels": null, "formation_energy_with_fermi_level_at_valence_band_top_eV": null, "formation_energy_with_fermi_level_in_mid_gap_eV": null}, "ground_state": {"method": "r²SCAN", "program": "our DFT code", "energy_above_hull_meV_per_atom": 9, "magnetic_order": "none"}, "notes_on_the_results": {"notes": ["Charges from +1 to −1 were calculated, in a supercell of 64 atoms whose images lie 10.6 Å apart. There, at one mean-value k-point, away from Γ, VASP relaxed seven defect structures with PBEsol, and then, with r²SCAN, the best at each charge that the defect held. A relaxation stops, often at its first step in the second functional, once it is predicted to gain under 4 meV more in the first or 8 meV in the second, and that gain is counted. One that runs out of steps may have up to 50 meV left. The size correction (after Kumagai and Oba) uses a static permittivity taken as 35. In our DFT code's perturbation theory with r²SCAN a polar vibration is imaginary, at 31i cm⁻¹, perhaps only for want of k-points, and that vibration is taken as real and very soft. That functional gives this crystal a direct gap of only 0.22 eV, so the permittivity is a rough one, from a coarse k-mesh that avoids the points of high symmetry.", "The band edges are HSE06's, by our DFT code, 1.2 eV apart. Aligned by the mean electrostatic potential, HSE06's valence-band top lies 0.84 eV below r²SCAN's, and its conduction-band bottom 0.36 eV above r²SCAN's, whose gap is 0.04 eV with the supercell's settings. Since its bands meet or nearly do, r²SCAN's edges needn't be the same states as HSE06's, so whatever rests on them is rough. Unless it is said below, a deep level stays put while those edges move, so its depth changes by that edge's shift.", "The defect's levels aren't settled, since at a charge of −1 the whole cell rearranged. Started from the same rearrangement, the perfect supercell falls by 0.64 eV in PBEsol, so at the search's rough settings the crystal itself isn't stable.", "The study goes on without counting those runs of the defect, so none of the numbers below is settled. Started from the distortion around one of the defect's states, the perfect supercell falls by 0.60 eV in PBEsol, and each state's energy may hold a gain of that kind. As the Fermi level rises through the gap, the defect's charge goes from 0 to −1. (0/−1) lies 0.20 eV above the valence-band top and 1.05 eV below the conduction-band bottom. At a charge of 0 the hole has a wide orbital made of the band's own states, so that hole's energy is counted from the valence-band top, and moves with it from r²SCAN to HSE06.", "At a charge of −1, its 4 nearest O (at first 2.37 Å away) move about 0.05 Å outwards. At a charge of 0, with one unpaired electron and 45% of the atoms' spin on six Ag and two O, its 4 nearest O (at first 2.37 Å away) move about 0.05 Å outwards.", "Formation energy, not settled: 1.13 eV with the Fermi level in mid-gap (1.55 eV at the valence-band top and 0.50 eV at the conduction-band bottom), with a chemical potential, counted from the element at 0 K, of 0.00 eV for Ag, in equilibrium with elemental Ag and solid AgAsO₃ from the Materials Project. By these energies the crystal can't form from O₂ at 1000 K and 1 bar (−1.10 eV for O), so the growth that needs the least of that gas is taken, whether or not it is the best.", "At a charge of 0 the defect can capture an electron from the conduction-band bottom, which frees 1.05 eV. Its luminescence isn't settled, since its levels aren't, so these numbers are only for information. The atoms then move, by 1.9 amu^½ Å in mass-weighted distance, and give 0.35 eV to phonons, so the emission peaks at 0.70 eV. Of that relaxation, 0.28 eV is the correction for the cell's size, mostly for the ions' polarisation beyond it. The motion and its forces are only those within the cell. They relax too little within the cell for the phonons' energy to be told from noise, but by a classical estimate the band is 0.31 eV wide at half its height at 300 K. As it came, that energy is 46 meV, for a Huang–Rhys factor of 7.5, which is only for information. The two states' parabolas cross 0.36 eV up, which is the classical barrier to capture without light. Any error in HSE06's gap passes into these energies.", "At a charge of −1 at least one starting structure didn't settle, or rearranged the whole cell, and is left out.", "These further numbers aren't settled. A state at a charge of +1 isn't counted, since a carrier is too loosely held for this method to be trusted on its energy. Another state at a charge of −1 isn't counted, since the whole cell rearranged. If they are counted, then by r²SCAN's own states, at +1, 0 and −1, (+1/−1) lies 0.04 eV above the valence-band top. A carrier in a wide orbital is counted from its band edge there, and moves with it from r²SCAN to HSE06. The energy of so spread a hole depends on the cell. At its one k-point, the perfect crystal's highest filled level lies 0.06 eV below the valence-band top. A rearranged cell's energy may include the 0.64 eV that the perfect supercell gains too. The formation energy in mid-gap is then 0.94 eV, under the conditions of growth that favour the defect most.", "The remaining notes are on the crystal's structure and ground state.", "The crystal lies 9 meV per atom above another structure of this formula, one built by analogy with a form of Ag₃VO₄, in space group C2/c."]}, "run_times": {"this_property": ["Our DFT code, r²SCAN single point (16 atoms, 54 k-points): 8 s on 4 vCPUs (AMD EPYC).", "Our DFT code, HSE06 single point with band energies (16 atoms, 54 k-points, bands at 2 k-points): 55 s on 16 vCPUs (AMD EPYC).", "Our DFT code, r²SCAN single point with band energies (16 atoms, 5×5×5 k-mesh, bands at 4 k-points): 13 s on 4 vCPUs (AMD EPYC).", "Our DFT code, r²SCAN DFPT permittivity and Born charges with their ground state (16 atoms, 32 k-points): 7.5 min on 4 vCPUs (AMD EPYC).", "Our DFT code, r²SCAN DFPT Γ-point phonons with their ground state (16 atoms, 32 k-points): 7.9 min on 16 vCPUs (AMD EPYC).", "pydefect, finite-size charge corrections, 10 runs: 2 to 5 s each on 4 vCPUs (AMD EPYC), summing to 36 s.", "Its runs, timed or not, include those on the perfect crystal, and any on an element, but not those behind its hull of competing phases."]}}